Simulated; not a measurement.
{"formula": "SrAl2GeO6", "space_group": "C2/c", "property": "point defect", "of": {"defect": "Ga on Ge's site"}, "method": {"name": "HSE06 supercell at one k-point, with the atoms held where r²SCAN left them after a search in PBEsol, and corrected for its size", "program": "VASP 6.6.1, with our DFT code for the band gap and the permittivities, and pydefect 0.10.1 for the correction", "known_error": "Only two deep acceptors' levels were checked, which were 0.06 and 0.13 eV deeper than measured; it binds localised holes less deeply than our study in r²SCAN, by up to 2 eV in the widest gaps."}, "notes": ["Charges from +1 to −1 were calculated, in a supercell of 80 atoms whose images lie 10.2 Å apart. There, at one mean-value k-point, away from Γ, VASP relaxed nine defect structures with PBEsol, and then, with r²SCAN, the best at each charge that the defect held. A relaxation stops, often at its first step in the second functional, once it is predicted to gain under 4 meV more in the first or 8 meV in the second, and that gain is counted. One that runs out of steps may have up to 50 meV left. The size correction (after Kumagai and Oba) uses a static permittivity of 6.3 to 8.3 by axis.", "No charge more negative than −1 was calculated, so any level at which this Ga takes electrons into its own s shell is missing. Only the nearest neighbours are listed, so longer bonds may be left out.", "The remaining notes are on the crystal's structure and ground state.", "The gap in r²SCAN is typically 20 to 30% too narrow, by our tests."], "caution": "Some of these results are doubtful; see the notes after them.", "structure": {"cell": {"a": 9.625, "b": 10.931, "c": 5.618, "beta": 110.07}, "sites": [["Sr", "4e", 0, 0.1542, 0.25], ["Al", "8f", 0.2362, 0.08, 0.8419], ["Ge", "4e", 0, 0.6947, 0.25], ["O", "8f", 0.0779, 0.3739, 0.0439], ["O", "8f", 0.1354, 0.2117, 0.698], ["O", "8f", 0.179, 0.0229, 0.0849]], "relaxed_in": "r²SCAN", "starting_structure": "a calculated one from the Alexandria database"}, "values": {"host_band_gap_eV": 5.61, "stable_charges": [0, -1], "further_charges_may_be_stable": true, "transition_levels": [{"charges": "0/-1", "above_valence_band_eV": 1.18, "below_conduction_band_eV": 4.43}]}, "ground_state": {"method": "r²SCAN", "program": "our DFT code", "energy_above_hull_meV_per_atom": 60, "magnetic_order": "none"}, "notes_on_the_results": {"notes": ["VASP then ran HSE06 on two of the defect's structures and on the perfect cell, with the atoms held. Those are the states that were stable in r²SCAN or might become so, and the hybrid hasn't tested any other charge. The valence-band top is the perfect cell's highest level, moved by r²SCAN's step from its k-point to the true top, and the gap of 5.6 eV is HSE06's by our DFT code.", "As the Fermi level rises through the gap, the defect's charge goes from 0 to −1. (0/−1) lies 1.18 eV above the valence-band top and 4.43 eV below the conduction-band bottom. No positive state was found to be stable in the gap (but no starting structure put a second hole into the first one's distortion).", "Counting from the valence-band top, the study from r²SCAN's energies, in the same gap, has (0/−1) at 2.04 eV. That study's energy at a charge of 0 isn't plain r²SCAN's, whose self-interaction tends to spread a carrier. The trapped hole's energy is taken from its orbital, as calculated in the same structure without that carrier.", "At a charge of −1, it has 4 O at 1.81 to 1.86 Å, where Ge had 4 O at 1.73 to 1.76 Å. At a charge of 0, with one unpaired electron and 90% of the atoms' spin on two O, it has 4 O at 1.78 to 1.86 Å, where Ge had 4 O at 1.73 to 1.76 Å.", "With self-interaction taken out, the study in r²SCAN traps a hole 2.04 eV from the valence-band top, at a charge of 0. Methods can differ by half an eV or more on such a carrier, even on one structure.", "At a charge of +1 at least one starting structure didn't settle, or rearranged the whole cell, and is left out.", "HSE06 often makes so wide a gap too narrow, by a few tenths of an eV or, in the widest, by over 2 eV, so levels may lie further from one edge or both than is given, and one just inside the true gap may be missed."]}, "run_times": {"this_property": ["Our DFT code, r²SCAN single point (20 atoms, 36 k-points): 25 s on 4 vCPUs (Intel Xeon).", "Our DFT code, HSE06 single point (20 atoms, 24 k-points): 62 s on 16 vCPUs (Intel Xeon).", "Our DFT code, r²SCAN single point with band energies (20 atoms, 75 k-points, bands at 4 k-points): 32 s on 4 vCPUs (Intel Xeon).", "Our DFT code, r²SCAN DFPT Γ-point phonons, permittivity and Born charges with their ground state (20 atoms, 36 k-points, further k-points of its own for the field's response): 82 s on 16 vCPUs (Intel Xeon).", "pydefect, finite-size charge corrections, 18 runs: 2 to 4 s each on 4 vCPUs (AMD EPYC), summing to 41 s.", "Its runs, timed or not, include those on the perfect crystal, and the semilocal search for the defect's structures."]}}